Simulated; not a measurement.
{"material": "amorphous SiO₂/largely crystalline HfO₂ with an oxide layer of 75% Lu and 25% W", "family": "dipole layers between amorphous silica and largely crystalline hafnia", "design": {"dopant": "W", "codopant": "Lu", "share": 75}, "added_cations_1e14_per_cm2": {"Lu": 5.44, "W": 1.81}, "method": "Learned potentials made this structure. NEP89 quenched the two films, and PET-MAD relaxed them, and then, with every mass set to 25 u, melted the middle of the stack at 5000 K, held it at 3200 K for 4.5 ps, cooled it to 1400 K in 9 ps and then to 100 K, and relaxed it. r²SCAN at 500 eV (PAW, Γ point, dipole correction) then relaxed it for up to 12 steps, towards 0.12 eV/Å. Atoms tagged 0 stayed where the potentials put them, and those tagged 2 moved as one body. The undoped stacks' and crystalline oxides' values were calculated beforehand in the DFT code, with the same PAW files. A threshold shift is the vacuum step of a blank, which is the same stack with a layer of HfO₂, less this stack's.", "check_against_measurements": "This method missed its check: for six elements, differences between mean shifts were 0.32 V off, where 0.25 was allowed and predicting no change gives 0.44. That supports a large change's direction, and not its size. The other quantities are unchecked. No measured shift was compared for Lu. No measured shift was compared for W.", "limits": "There is no silicon channel, gate metal or fixed charge, and the layer was put at the interface by hand. The potentials have no explicit long-range electrostatics. PET-MAD's energies favour large dipoles more than r²SCAN's do, so it probably exaggerates differences between layers. The slab's free faces can set its gap. The melt's height is fixed by an assumed volume for each oxide, which the added thickness mostly repeats.", "note": "This is one small glass. Its step scatters from glass to glass by 0.6 to 1.2 V, depending on the layer, so only the mean of many is a prediction. A state's shares are as the DFT code divides it among the atoms, and another division would give other shares.", "zero_of_the_shifts": "The blank only adds HfO₂ to HfO₂, which should shift nothing, yet its vacuum step lies 0.26 ± 0.05 V from that of the stack with no layer, for an unknown cause. So the zero of these shifts is unsure by about that much, and those from the blank were mostly more negative than the measured ones. This layer's mean shift is negative from the blank and positive from the stack with no layer, so the calculation doesn't show which way it moves a threshold.", "threshold_shift_of_all_cells_V": {"mean": -0.104, "standard_error": 0.07, "cells": 127, "mean_from_the_stack_with_no_layer": 0.164}, "r2SCAN": {"vacuum_step_hafnia_less_silica_eV": -1.742, "slab_gap_eV": 3.34, "highest_filled_state_shares": {"O": 0.9, "Si": 0.02, "Hf": 0.01, "Lu": 0.07, "W": 0.0}, "lowest_empty_state_shares": {"O": 0.41, "Si": 0.01, "Hf": 0.02, "Lu": 0.03, "W": 0.53}, "threshold_shift_V": 0.149, "largest_force_left_eV_per_angstrom": 0.077, "dopants": {"Lu": {"effective_coordination_number": 4.92, "oxygen_bond_angstrom": 2.211, "share_of_its_oxygens_on_Si": 0.36, "share_of_its_oxygens_on_Hf": 0.56}, "W": {"effective_coordination_number": 4.33, "oxygen_bond_angstrom": 1.817, "share_of_its_oxygens_on_Si": 0.11, "share_of_its_oxygens_on_Hf": 0.56}}, "Si_O_Si_bridges": 42, "oxygens_on_one_Si": 12, "O_O_bonds": 0}, "structure_from_the_learned_potentials": {"cell_angstrom": [10.5, 10.5, 29.0], "elements": "O O O Si O Si O Si O O O Si Si O Si O Si O O Si O O O Si Si O O O Si Si O Si O Si O Si O Si O Si O O Si O Si O O O O Si O O O O O O O O O O Si O Si O Si O O O O O Si O O O O O Hf O Hf Hf Hf Hf O O O O Hf O O Hf O O Hf O O Hf O O Hf O O O Hf O O O O Hf O Hf Hf O O O Hf O Hf O Hf O Hf O O Hf O O O O O O O O O O Hf Hf O Hf O Hf O O Hf O O Lu Lu O O O O Lu O Lu W O O W Lu O Lu O O O O O O", "tags": "00010110010111000001011011011100011010101001101101001010110000110101000111112111221121212222221222112111212122122211121211122221211211212212211211111111111111111111111", "positions_angstrom": [[5.747, 2.725, 7.39], [1.735, 3.892, 5.421], [0.318, 4.396, 7.568], [6.195, 3.146, 8.879], [6.294, 5.914, 7.25], [3.67, 4.549, 10.294], [2.538, 4.501, 9.118], [0.259, 4.372, 5.94], [9.318, 0.576, 5.16], [0.86, 4.788, 12.779], [5.131, 6.697, 5.154], [9.606, 8.849, 11.054], [0.993, 4.915, 8.955], [1.605, 1.174, 11.304], [8.843, 1.992, 5.82], [10.344, 5.91, 5.537], [7.461, 5.685, 8.352], [9.013, 8.357, 5.8], [1.593, 8.544, 7.524], [6.814, 7.983, 10.387], [6.5, 4.325, 5.199], [5.494, 8.721, 9.708], [9.795, 10.307, 11.814], [5.953, 2.95, 5.801], [1.419, 8.071, 9.063], [6.417, 7.691, 11.958], [3.918, 0.04, 8.386], [0.174, 4.277, 10.196], [10.288, 4.155, 11.761], [4.199, 8.934, 8.75], [9.634, 3.344, 5.33], [9.035, 6.769, 6.002], [1.346, 0.962, 8.192], [3.056, 1.896, 11.648], [6.191, 2.568, 12.215], [6.416, 5.857, 5.621], [0.34, 8.841, 9.967], [2.049, 9.017, 6.041], [6.513, 1.811, 9.711], [10.226, 0.905, 8.223], [7.088, 6.538, 9.671], [4.352, 7.884, 7.493], [3.193, 3.701, 6.149], [0.99, 6.531, 9.052], [6.979, 7.432, 16.151], [0.735, 9.336, 5.184], [2.928, 8.409, 9.706], [1.867, 4.289, 15.679], [9.304, 1.963, 7.389], [5.921, 1.376, 11.178], [8.743, 6.346, 7.574], [9.842, 10.011, 7.496], [4.282, 1.131, 10.967], [4.4, 3.028, 5.236], [8.195, 8.82, 10.215], [3.531, 5.275, 6.63], [5.032, 3.997, 9.607], [0.481, 0.621, 14.042], [7.236, 1.981, 5.485], [2.794, 10.474, 6.148], [9.833, 9.723, 5.896], [7.792, 6.409, 5.046], [10.457, 1.161, 11.238], [9.037, 0.038, 16.712], [3.943, 6.858, 6.256], [9.872, 1.231, 9.745], [7.516, 4.09, 8.669], [9.581, 7.701, 12.15], [2.828, 7.73, 5.443], [3.059, 2.506, 7.272], [2.815, 0.906, 7.501], [6.548, 0.006, 11.685], [5.399, 7.858, 16.356], [7.464, 4.674, 14.245], [0.818, 5.866, 18.249], [8.777, 4.451, 17.912], [0.44, 5.535, 23.524], [4.596, 9.06, 13.764], [7.791, 4.239, 19.539], [0.479, 1.705, 19.784], [2.192, 8.2, 22.419], [7.439, 5.536, 23.524], [6.217, 0.076, 16.655], [3.437, 5.833, 18.301], [7.441, 6.788, 21.94], [2.16, 3.034, 20.274], [9.19, 8.199, 22.422], [5.188, 0.317, 19.291], [7.438, 4.064, 22.136], [5.687, 2.948, 22.426], [0.439, 9.314, 22.136], [9.188, 4.388, 23.951], [7.441, 0.284, 23.53], [7.438, 1.537, 21.948], [7.378, 0.839, 14.46], [0.44, 0.283, 23.53], [5.694, 9.636, 23.951], [2.19, 4.386, 23.953], [9.216, 9.198, 18.46], [9.14, 5.226, 20.505], [7.442, 9.317, 22.132], [5.272, 7.96, 19.817], [8.576, 4.736, 15.965], [3.53, 8.99, 17.577], [5.685, 1.58, 23.902], [7.353, 9.722, 19.277], [2.188, 6.828, 23.891], [0.073, 6.384, 20.002], [5.69, 6.831, 23.893], [3.938, 5.536, 23.522], [4.45, 6.211, 19.933], [3.936, 4.062, 22.133], [9.188, 9.635, 23.954], [9.191, 1.578, 23.902], [1.415, 5.715, 14.53], [7.441, 1.986, 18.004], [3.675, 8.178, 15.346], [2.187, 1.576, 23.904], [7.338, 1.114, 19.837], [5.687, 4.39, 23.948], [2.102, 7.53, 18.064], [6.047, 5.208, 19.672], [2.591, 10.03, 15.385], [2.188, 2.945, 22.428], [0.439, 6.787, 21.938], [3.94, 6.788, 21.938], [2.192, 9.634, 23.949], [7.085, 5.897, 16.5], [9.192, 6.829, 23.896], [8.949, 2.64, 20.286], [0.695, 9.04, 17.894], [0.439, 1.536, 21.946], [9.883, 5.884, 14.914], [2.079, 7.469, 20.134], [9.188, 2.948, 22.427], [5.67, 9.17, 18.221], [3.937, 1.537, 21.946], [5.692, 8.2, 22.419], [5.842, 2.616, 20.292], [3.942, 0.283, 23.529], [3.944, 9.316, 22.135], [0.79, 2.138, 17.891], [3.891, 1.758, 19.736], [0.44, 4.063, 22.136], [8.784, 4.634, 12.038], [3.905, 7.725, 12.053], [2.118, 0.375, 17.483], [3.115, 1.534, 13.267], [7.474, 7.872, 14.67], [9.507, 0.342, 19.542], [3.459, 2.211, 17.864], [6.609, 9.535, 13.482], [3.102, 3.459, 11.39], [7.881, 2.879, 13.308], [7.699, 1.099, 16.313], [2.169, 0.505, 19.609], [3.844, 5.964, 10.984], [2.066, 0.071, 13.718], [8.297, 6.385, 13.188], [9.976, 2.491, 12.068], [2.091, 3.98, 17.701], [3.173, 6.806, 13.85], [9.455, 7.99, 20.058], [2.092, 9.162, 12.646], [7.644, 8.258, 17.385], [2.022, 7.188, 16.027], [8.462, 2.714, 15.634]]}, "structure_after_r2SCAN": {"cell_angstrom": [10.5, 10.5, 29.0], "elements": "O O O Si O Si O Si O O O Si Si O Si O Si O O Si O O O Si Si O O O Si Si O Si O Si O Si O Si O Si O O Si O Si O O O O Si O O O O O O O O O O Si O Si O Si O O O O O Si O O O O O Hf O Hf Hf Hf Hf O O O O Hf O O Hf O O Hf O O Hf O O Hf O O O Hf O O O O Hf O Hf Hf O O O Hf O Hf O Hf O Hf O O Hf O O O O O O O O O O Hf Hf O Hf O Hf O O Hf O O Lu Lu O O O O Lu O Lu W O O W Lu O Lu O O O O O O", "tags": "00010110010111000001011011011100011010101001101101001010110000110101000111112111221121212222221222112111212122122211121211122221211211212212211211111111111111111111111", "positions_angstrom": [[5.747, 2.725, 7.39], [1.735, 3.892, 5.421], [0.318, 4.396, 7.568], [6.201, 3.137, 8.878], [6.294, 5.914, 7.25], [3.663, 4.515, 10.281], [2.521, 4.457, 9.119], [0.259, 4.372, 5.94], [9.318, 0.576, 5.16], [0.753, 4.751, 12.723], [5.131, 6.697, 5.154], [9.585, 8.819, 11.046], [0.985, 4.898, 8.955], [1.575, 1.186, 11.307], [8.843, 1.992, 5.82], [10.344, 5.91, 5.537], [7.461, 5.685, 8.352], [9.013, 8.357, 5.8], [1.593, 8.544, 7.524], [6.797, 7.983, 10.377], [6.5, 4.325, 5.199], [5.486, 8.716, 9.69], [9.78, 10.272, 11.806], [5.953, 2.95, 5.801], [1.407, 8.06, 9.057], [6.403, 7.674, 11.944], [3.918, 0.04, 8.386], [0.124, 4.248, 10.156], [10.189, 4.119, 11.704], [4.191, 8.936, 8.741], [9.634, 3.344, 5.33], [9.035, 6.769, 6.002], [1.346, 0.962, 8.192], [3.044, 1.885, 11.632], [6.112, 2.534, 12.181], [6.416, 5.857, 5.621], [0.315, 8.819, 9.952], [2.049, 9.017, 6.041], [6.512, 1.788, 9.695], [10.226, 0.905, 8.223], [7.083, 6.54, 9.666], [4.352, 7.884, 7.493], [3.193, 3.701, 6.149], [1.002, 6.515, 9.058], [6.8, 7.314, 16.084], [0.735, 9.336, 5.184], [2.917, 8.402, 9.699], [1.734, 4.204, 15.598], [9.304, 1.963, 7.389], [5.869, 1.343, 11.137], [8.743, 6.346, 7.574], [9.842, 10.011, 7.496], [4.234, 1.118, 10.893], [4.4, 3.028, 5.236], [8.174, 8.824, 10.212], [3.531, 5.275, 6.63], [5.028, 3.973, 9.603], [0.47, 0.671, 13.98], [7.236, 1.981, 5.485], [2.794, 10.474, 6.148], [9.833, 9.723, 5.896], [7.792, 6.409, 5.046], [10.429, 1.132, 11.235], [8.876, -0.077, 16.664], [3.943, 6.858, 6.256], [9.858, 1.205, 9.741], [7.516, 4.09, 8.669], [9.55, 7.653, 12.125], [2.828, 7.73, 5.443], [3.059, 2.506, 7.272], [2.815, 0.906, 7.501], [6.469, -0.031, 11.67], [5.227, 7.756, 16.289], [7.384, 4.612, 14.179], [0.606, 5.707, 18.151], [8.504, 4.426, 17.907], [0.224, 5.338, 23.447], [4.463, 9.002, 13.736], [7.538, 4.105, 19.524], [0.255, 1.585, 19.705], [1.974, 8.003, 22.343], [7.222, 5.339, 23.447], [6.075, -0.057, 16.562], [3.233, 5.681, 18.188], [7.224, 6.591, 21.864], [1.949, 2.891, 20.202], [8.973, 8.002, 22.346], [4.986, 0.176, 19.186], [7.221, 3.867, 22.06], [5.47, 2.752, 22.35], [0.222, 9.118, 22.06], [8.971, 4.191, 23.875], [7.224, 0.087, 23.453], [7.221, 1.341, 21.872], [7.277, 0.793, 14.399], [0.223, 0.086, 23.454], [5.477, 9.44, 23.875], [1.973, 4.189, 23.877], [9.017, 9.05, 18.406], [8.919, 5.051, 20.5], [7.225, 9.12, 22.056], [5.064, 7.808, 19.73], [8.424, 4.658, 15.928], [3.325, 8.844, 17.514], [5.468, 1.383, 23.826], [7.155, 9.573, 19.233], [1.971, 6.631, 23.815], [-0.152, 6.173, 19.924], [5.472, 6.634, 23.817], [3.721, 5.339, 23.446], [4.191, 6.085, 19.851], [3.719, 3.866, 22.057], [8.971, 9.438, 23.878], [8.974, 1.381, 23.826], [1.266, 5.65, 14.48], [7.246, 1.872, 17.949], [3.504, 8.089, 15.296], [1.97, 1.379, 23.828], [7.134, 0.97, 19.765], [5.47, 4.193, 23.872], [1.881, 7.391, 17.981], [5.783, 5.06, 19.676], [2.468, 9.95, 15.332], [1.97, 2.749, 22.352], [0.222, 6.59, 21.862], [3.723, 6.592, 21.862], [1.975, 9.437, 23.873], [6.874, 5.774, 16.396], [8.975, 6.632, 23.819], [8.739, 2.485, 20.215], [0.498, 8.914, 17.83], [0.222, 1.339, 21.87], [9.748, 5.815, 14.891], [1.894, 7.241, 20.056], [8.971, 2.751, 22.351], [5.484, 9.03, 18.153], [3.72, 1.34, 21.87], [5.475, 8.003, 22.343], [5.632, 2.457, 20.222], [3.725, 0.086, 23.453], [3.727, 9.119, 22.059], [0.569, 2.029, 17.82], [3.678, 1.598, 19.65], [0.223, 3.866, 22.06], [8.687, 4.598, 11.962], [3.783, 7.691, 12.014], [1.869, 0.234, 17.4], [3.145, 1.475, 13.238], [7.326, 7.785, 14.627], [9.318, 0.186, 19.476], [3.251, 2.067, 17.789], [6.483, 9.486, 13.475], [3.105, 3.45, 11.404], [7.811, 2.809, 13.27], [7.545, 0.999, 16.269], [1.949, 0.372, 19.525], [3.839, 5.944, 10.94], [2.029, 0.05, 13.659], [8.188, 6.347, 13.119], [9.906, 2.462, 12.039], [1.923, 3.848, 17.615], [3.006, 6.754, 13.781], [9.263, 7.796, 19.96], [2.001, 9.163, 12.561], [7.464, 8.117, 17.33], [1.834, 7.109, 15.95], [8.329, 2.64, 15.633]]}, "run_times": ["melt and quench of 2 cells with the learned potential PET-MAD, 64 runs (167 atoms): 3,317 to 6,830 s each on 4 vCPUs (AMD EPYC).", "r²SCAN relaxation, 128 runs (167 atoms): 148 to 882 s each on 16 vCPUs (AMD EPYC, Intel Xeon).", "HSE06 single point, 4 runs (167 atoms): 535 to 853 s each on 16 vCPUs (AMD EPYC, Intel Xeon)."]}